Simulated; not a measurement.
{"series": "Ti adatoms on faces of Ag", "what_changes": "the face", "about": "These values are gathered from the members' own records, and the series may have further members that aren't given here. A pair of members is compared in the methods that have both. The methods disagree on it if two put it in opposite orders, each by more than any stated margin, and it's otherwise too close to tell if one is within that margin. Signs are counted likewise. A percentage is null where the mean size is within the margin. Agreement between methods doesn't show that they're right.", "quantities": [{"quantity": "barrier for hopping, in the easiest direction, in eV", "methods_and_checks": ["Plane-wave PAW in the DFT code. Sites and paths were searched on a learned potential that was corrected to each member's first method, and were converged in every semilocal one, while any hybrid's values are single points. A barrier for hopping is the highest saddle on the lowest route that was found from the adatom's lowest site to a copy of it, less that site's energy. On flat faces, mostly of metals, r²SCAN+rVV10's barriers have a median error of 26% against 87 measurements, which misses our mark of 20%."], "members": [{"member": "Ag(100)", "r²SCAN+rVV10": 0.559, "PBEsol": 0.69, "RPBE": 0.589}, {"member": "Ag(111)", "r²SCAN+rVV10": 0.026, "PBEsol": 0.027, "RPBE": 0.016}], "agreement": {"margin": 0.02, "all methods": {"on_each_member's_sign": {"agree": 1, "disagree": 0, "too_close_to_tell": 1}, "on_each_pair's_order": {"agree": 1, "disagree": 0}}, "PBEsol against r²SCAN+rVV10": {"on_each_member's_sign": {"agree": 2, "disagree": 0}, "on_each_pair's_order": {"agree": 1, "disagree": 0}, "mean_difference": 0.066, "mean_absolute_difference_as_percent_of_the_mean_size": 22.6, "mean_absolute_difference_in_changes_between_members_as_percent_of_their_mean_size": 24.4}, "RPBE against r²SCAN+rVV10": {"on_each_member's_sign": {"agree": 1, "disagree": 0, "too_close_to_tell": 1}, "on_each_pair's_order": {"agree": 1, "disagree": 0}, "mean_difference": 0.01, "mean_absolute_difference_as_percent_of_the_mean_size": 6.8, "mean_absolute_difference_in_changes_between_members_as_percent_of_their_mean_size": 7.5}}}, {"quantity": "barrier for exchange with a surface atom, in eV", "methods_and_checks": ["Plane-wave PAW in the DFT code. Sites and paths were searched on a learned potential that was corrected to each member's first method, and were converged in every semilocal one, while any hybrid's values are single points. In an exchange the adatom takes a surface atom's place, and that atom becomes the adatom. On flat faces, mostly of metals, r²SCAN+rVV10's barriers have a median error of 26% against 87 measurements, which misses our mark of 20%."], "members": [{"member": "Ag(100)", "r²SCAN+rVV10": 0.566, "PBEsol": 0.528, "RPBE": 0.312}, {"member": "Ag(110)", "note": "Its own record lists a doubt, and the adatom is only metastable on the surface. A rearranged structure has an adsorption energy of -3.56 eV in r²SCAN+rVV10.", "r²SCAN+rVV10": 0.208, "PBEsol": 0.217, "RPBE": 0.12}], "agreement": {"margin": 0.02, "all methods": {"on_each_member's_sign": {"agree": 2, "disagree": 0}, "on_each_pair's_order": {"agree": 1, "disagree": 0}}, "PBEsol against r²SCAN+rVV10": {"on_each_member's_sign": {"agree": 2, "disagree": 0}, "on_each_pair's_order": {"agree": 1, "disagree": 0}, "mean_difference": -0.0145, "mean_absolute_difference_as_percent_of_the_mean_size": 6.1, "mean_absolute_difference_in_changes_between_members_as_percent_of_their_mean_size": 13.1}, "RPBE against r²SCAN+rVV10": {"on_each_member's_sign": {"agree": 2, "disagree": 0}, "on_each_pair's_order": {"agree": 1, "disagree": 0}, "mean_difference": -0.171, "mean_absolute_difference_as_percent_of_the_mean_size": 44.2, "mean_absolute_difference_in_changes_between_members_as_percent_of_their_mean_size": 46.4}}}, {"quantity": "adsorption energy, in eV", "methods_and_checks": ["Plane-wave PAW in the DFT code. Sites and paths were searched on a learned potential that was corrected to each member's first method, and were converged in every semilocal one, while any hybrid's values are single points. An adsorption energy is from the clean slab and the free atom, and is negative where the atom binds. Against 26 measured adsorption energies of metal atoms, nearly all on metals, r²SCAN+rVV10's median error is 26% (0.53 eV; always guessing the measured median gives 15%), and it binds too strongly in 21. That misses our mark of 10%."], "members": [{"member": "Ag(100)", "r²SCAN+rVV10": -2.795, "PBEsol": -3.411, "RPBE": -2.494}, {"member": "Ag(110)", "note": "Its own record lists a doubt, and the adatom is only metastable on the surface. A rearranged structure has an adsorption energy of -3.56 eV in r²SCAN+rVV10.", "r²SCAN+rVV10": -3.221, "PBEsol": -3.875, "RPBE": -2.831}, {"member": "Ag(111)", "r²SCAN+rVV10": -2.548, "PBEsol": -3.087, "RPBE": -2.15}], "agreement": {"margin": 0.02, "all methods": {"on_each_member's_sign": {"agree": 3, "disagree": 0}, "on_each_pair's_order": {"agree": 3, "disagree": 0}}, "PBEsol against r²SCAN+rVV10": {"on_each_member's_sign": {"agree": 3, "disagree": 0}, "on_each_pair's_order": {"agree": 3, "disagree": 0}, "mean_difference": -0.603, "mean_absolute_difference_as_percent_of_the_mean_size": 21.1, "mean_absolute_difference_in_changes_between_members_as_percent_of_their_mean_size": 17.1}, "RPBE against r²SCAN+rVV10": {"on_each_member's_sign": {"agree": 3, "disagree": 0}, "on_each_pair's_order": {"agree": 3, "disagree": 0}, "mean_difference": 0.363, "mean_absolute_difference_as_percent_of_the_mean_size": 12.7, "mean_absolute_difference_in_changes_between_members_as_percent_of_their_mean_size": 14.4}}}]}